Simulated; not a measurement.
{"formula": "CoMn5(PO4)6", "space_group": "P1", "property": "band gap and magnetic moments under pressure", "method": {"name": "r²SCAN+U (U = 2.3 eV on Co and 1.7 eV on Mn), from cells of slightly less and more volume with the shape and atoms relaxed, at 0 K", "program": "dft", "known_error": "In our tests of r²SCAN on nine mostly stiff crystals without moments, the gap's dE/d ln V was on average 1.0 eV from the measured one and its dE/dP 7 meV per GPa, though a soft crystal's error per GPa can be many times that, and those tests say nothing of a magnet's slopes."}, "notes": ["The remaining notes are on the crystal's structure and ground state.", "In our tests on oxides, the gap in r²SCAN with a U missed measured ones by 0.5 eV on average, and was about as often too wide as too narrow.", "r²SCAN+U can choose the wrong magnetic order, or give one to a crystal that really has none.", "With a U, an order of the d orbitals can distort a crystal far more than it really does."], "caution": "The crystal's structure or ground state is in some doubt; see the notes after the results.", "structure": {"cell": {"a": 8.387, "b": 8.428, "c": 8.469, "alpha": 60.33, "beta": 60.34, "gamma": 89.55}, "sites": [["Co", "1a", 0, 0, 0], ["Mn", "1a", 0.3645, 0.7888, 0.4191], ["Mn", "1a", 0.4286, 0.1397, 0.7182], ["Mn", "1a", 0.5051, 0.501, 0.9963], ["Mn", "1a", 0.8637, 0.2847, 0.4247], ["Mn", "1a", 0.9378, 0.6453, 0.7103], ["P", "1a", 0.1787, 0.3894, 0.9304], ["P", "1a", 0.183, 0.6796, 0.2106], ["P", "1a", 0.1913, 0.1093, 0.4922], ["P", "1a", 0.6824, 0.8912, 0.5054], ["P", "1a", 0.6845, 0.6009, 0.2115], ["P", "1a", 0.6872, 0.1909, 0.9108], ["O", "1a", 0.0009, 0.1432, 0.5254], ["O", "1a", 0.002, 0.5199, 0.3272], ["O", "1a", 0.151, 0.5514, 0.7639], ["O", "1a", 0.1673, 0.6898, 0.3945], ["O", "1a", 0.1777, 0.9157, 0.5127], ["O", "1a", 0.1959, 0.8746, 0.0343], ["O", "1a", 0.2013, 0.2266, 0.8945], ["O", "1a", 0.2076, 0.089, 0.673], ["O", "1a", 0.3664, 0.4573, 0.9012], ["O", "1a", 0.3709, 0.2708, 0.2724], ["O", "1a", 0.3711, 0.6452, 0.0862], ["O", "1a", 0.4966, 0.8429, 0.5268], ["O", "1a", 0.4997, 0.6303, 0.3479], ["O", "1a", 0.5055, 0.032, 0.1139], ["O", "1a", 0.6742, 0.0593, 0.5381], ["O", "1a", 0.6765, 0.4017, 0.383], ["O", "1a", 0.6815, 0.2196, 0.7171], ["O", "1a", 0.69, 0.5812, 0.0352], ["O", "1a", 0.6906, 0.7233, 0.6953], ["O", "1a", 0.6955, 0.387, 0.8873], ["O", "1a", 0.8656, 0.9403, 0.2957], ["O", "1a", 0.8681, 0.7601, 0.0798], ["O", "1a", 0.8742, 0.1603, 0.8882], ["O", "1a", 0.9982, 0.3156, 0.1583]], "relaxed_in": "r²SCAN+U (U = 2.3 eV on Co and 1.7 eV on Mn)", "starting_structure": "a calculated one from the Materials Project"}, "values": {"gap_slope_with_pressure_meV_per_GPa": null, "gap_slope_with_log_volume_eV": null, "least_direct_gap_slope_with_log_volume_eV": null, "log_moment_slope_with_log_volume": null, "hydrostatic_bulk_modulus_GPa": null}, "ground_state": {"method": "r²SCAN+U", "program": "dft", "energy_above_hull_meV_per_atom": 58, "band_gap_eV": 0.76, "magnetic_order": "ferrimagnetic", "kind_of_order_is_decided_in_this_method": false}, "notes_on_the_results": {"notes": ["Under pressure the cell has a strain that costs next to nothing, so no slope is given.", "The remaining notes are on the crystal's structure and ground state.", "The crystal's relaxation began in space group R3 with 36 atoms in the primitive cell, and didn't keep that symmetry."]}, "run_times": {"this_property": ["r²SCAN+U relaxation in a fixed cell, 7 runs (36 atoms, 5×5×5 k-mesh, spin-polarised): from 2.3 min (1 step) to 13 min (11 steps) on 16 vCPUs (AMD EPYC), summing to 61 min."]}}